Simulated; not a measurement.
{"formula": "KOs2O6", "space_group": "Fd-3m", "property": "formation and cohesive energy", "units": {"formation energy": "eV per atom", "cohesive energy": "eV per atom"}, "notes": ["The measured volume is a single paper's, mostly at room temperature, and other papers' can differ from it by 1 or 2%.", "These energies are for 0 K, without zero-point motion, and without spin–orbit coupling unless their method names it.", "The starting structure is a measured one from the Crystallography Open Database, with 18 atoms in the primitive cell.", "Each ground state has the lowest of a few collinear magnetic orders, which needn't be the real crystal's.", "A method without structure_from relaxed the crystal itself. Its time sums all of its runs on this crystal, with any search of magnetic orders. A method with structure_from starts from that ground state, whose runs its time leaves out, and so does one with relaxed_again_from, which then relaxes the crystal by its own method. Runs on elements and free atoms, which many crystals share, are mostly left out too. Machines differ, so like runs' times can differ severalfold. K-points are counted before symmetry."], "notes_on_several_methods": [{"methods": ["LAK", "r²SCAN", "r²SCAN+D3", "r²SCAN+D4", "r²SCAN+rVV10", "SCAN", "r²SCAN+rVV10, corrected for spin–orbit coupling", "r²SCAN, corrected for spin–orbit coupling"], "note": "The ground state's runs didn't search the filling of the open d or f shell, so a state of lower energy, perhaps with a gap, may have been missed."}], "calculated": {"the local density approximation": [{"method": "LDA", "program": "our DFT code", "notes": ["Its PAW files were made for PBE, and in tests two programs' LDA formation energies typically differed by 0.01 eV per atom, and by 0.02 in oxides."], "values": {"formation energy": -1.506}, "volume_above_measured_percent": -2.2, "magnetic_order": "none", "vCPU_hours": 0.2, "longest_run": "Our DFT code, LDA single point (36 atoms, 32 k-points, spin-polarised, light settings): 20 s on 4 vCPUs (AMD EPYC)"}], "GGAs": [{"method": "BLYP", "program": "our DFT code", "values": {"formation energy": -1.342}, "volume_above_measured_percent": 6.0, "magnetic_order": "none", "vCPU_hours": 0.14, "longest_run": "Our DFT code, BLYP single point (36 atoms, 32 k-points, spin-polarised, light settings): 24 s on 4 vCPUs (AMD EPYC)"}, {"method": "PBE", "program": "our DFT code", "values": {"formation energy": -1.212}, "volume_above_measured_percent": 3.0, "magnetic_order": "none", "vCPU_hours": 0.15, "longest_run": "Our DFT code, PBE single point (36 atoms, 32 k-points, spin-polarised, light settings): 29 s on 4 vCPUs (AMD EPYC)"}, {"method": "PBEsol", "program": "our DFT code", "values": {"formation energy": -1.266}, "volume_above_measured_percent": 0.2, "magnetic_order": "none", "vCPU_hours": 0.21, "longest_run": "Our DFT code, PBEsol single point (36 atoms, 32 k-points, spin-polarised, light settings): 28 s on 4 vCPUs (AMD EPYC)"}, {"method": "revPBE", "program": "our DFT code", "values": {"formation energy": -1.081}, "volume_above_measured_percent": 4.6, "magnetic_order": "none", "vCPU_hours": 0.14, "longest_run": "Our DFT code, revPBE single point (36 atoms, 32 k-points, spin-polarised, light settings): 24 s on 4 vCPUs (AMD EPYC)"}, {"method": "RPBE", "program": "our DFT code", "values": {"formation energy": -1.077}, "volume_above_measured_percent": 5.1, "magnetic_order": "none", "vCPU_hours": 0.14, "longest_run": "Our DFT code, RPBE single point (36 atoms, 32 k-points, spin-polarised, light settings): 24 s on 4 vCPUs (AMD EPYC)"}], "GGAs with dispersion forces": [{"method": "BEEF-vdW", "program": "VASP 6.6.1", "values": {"formation energy": -1.179}, "volume_above_measured_percent": 3.8, "magnetic_order": "none"}, {"method": "optB86b-vdW", "program": "VASP 6.6.1", "values": {"formation energy": -1.326}, "volume_above_measured_percent": 1.4, "magnetic_order": "none"}, {"method": "optB88-vdW", "program": "VASP 6.6.1", "values": {"formation energy": -1.408}, "volume_above_measured_percent": 2.3, "magnetic_order": "none"}, {"method": "PBE+D3", "program": "our DFT code", "values": {"formation energy": -1.214}, "volume_above_measured_percent": 1.7, "magnetic_order": "none", "vCPU_hours": 0.23, "longest_run": "Our DFT code, PBE+D3 single point (36 atoms, 32 k-points, spin-polarised, light settings): 28 s on 4 vCPUs (AMD EPYC)"}, {"method": "rev-vdW-DF2", "program": "VASP 6.6.1", "values": {"formation energy": -1.311}, "volume_above_measured_percent": 1.6, "magnetic_order": "none"}, {"method": "revPBE+D3", "program": "our DFT code", "values": {"formation energy": -1.097}, "volume_above_measured_percent": 2.1, "magnetic_order": "none", "vCPU_hours": 0.14, "longest_run": "Our DFT code, revPBE+D3 single point (36 atoms, 32 k-points, spin-polarised, light settings): 23 s on 4 vCPUs (AMD EPYC)"}, {"method": "rVV10", "program": "VASP 6.6.1", "values": {"formation energy": -1.364}, "volume_above_measured_percent": 4.3, "magnetic_order": "none"}, {"method": "vdW-DF-cx", "program": "VASP 6.6.1", "values": {"formation energy": -1.268}, "volume_above_measured_percent": 1.0, "magnetic_order": "none"}, {"method": "vdW-DF2", "program": "VASP 6.6.1", "values": {"formation energy": -1.498}, "volume_above_measured_percent": 7.7, "magnetic_order": "none"}, {"method": "vdW-DF3-opt2", "program": "VASP 6.6.1", "values": {"formation energy": -1.344}, "volume_above_measured_percent": 1.3, "magnetic_order": "none"}], "meta-GGAs": [{"method": "LAK", "program": "VASP 6.6.1", "values": {"formation energy": -1.42}, "volume_above_measured_percent": 2.2, "magnetic_order": "antiferromagnetic, undecided"}, {"method": "MS2", "program": "VASP 6.6.1", "values": {"formation energy": -1.15}, "volume_above_measured_percent": 0.2, "magnetic_order": "none"}, {"method": "revTPSS", "program": "VASP 6.6.1", "notes": ["In our tests this functional took one or more elements, which it isn't run on, to energies that seem too low by over 0.1 eV per atom. A compound could do the same."], "values": {"formation energy": -1.104}, "volume_above_measured_percent": 2.2, "magnetic_order": "none"}, {"method": "r²SCAN", "program": "our DFT code", "values": {"formation energy": -1.315, "cohesive energy": 5.11}, "volume_above_measured_percent": 0.1, "magnetic_order": "antiferromagnetic", "vCPU_hours": 4.8, "longest_run": "Our DFT code, r²SCAN single point (36 atoms, 32 k-points, spin-polarised, light settings): 3.7 min on 16 vCPUs (Intel Xeon)"}, {"method": "r²SCAN", "program": "VASP 6.6.1", "values": {"formation energy": -1.324, "cohesive energy": 5.08}, "volume_above_measured_percent": 0.3, "magnetic_order": "antiferromagnetic"}, {"method": "r²SCAN+D3", "program": "our DFT code", "values": {"formation energy": -1.317}, "volume_above_measured_percent": -0.6, "magnetic_order": "antiferromagnetic", "vCPU_hours": 4.0, "longest_run": "Our DFT code, r²SCAN+D3 single point (36 atoms, 32 k-points, spin-polarised, light settings): 2.4 min on 16 vCPUs (AMD EPYC)"}, {"method": "r²SCAN+D4", "program": "our DFT code", "values": {"formation energy": -1.326}, "volume_above_measured_percent": -0.4, "magnetic_order": "antiferromagnetic", "vCPU_hours": 4.4, "longest_run": "Our DFT code, r²SCAN+D4 relaxation (36 atoms, 72 k-points, spin-polarised, 7 steps): 2.6 min on 16 vCPUs (Intel Xeon)"}, {"method": "r²SCAN+rVV10", "program": "our DFT code", "values": {"formation energy": -1.33, "cohesive energy": 5.24}, "volume_above_measured_percent": -0.8, "magnetic_order": "antiferromagnetic", "vCPU_hours": 3.9, "longest_run": "Our DFT code, r²SCAN+rVV10 single point (36 atoms, 32 k-points, spin-polarised, light settings): 4.0 min on 16 vCPUs (Intel Xeon)", "notes_on_the_results": {"notes": ["Its relaxed structure has space group I4_122."]}}, {"method": "SCAN", "program": "VASP 6.6.1", "values": {"formation energy": -1.304}, "volume_above_measured_percent": -0.9, "magnetic_order": "antiferromagnetic"}, {"method": "r²SCAN+rVV10, corrected for spin–orbit coupling", "program": "our DFT code", "structure_from": "r²SCAN+rVV10", "spin_orbit_shift_from": {"formation energy": "r²SCAN+rVV10+SOC in our DFT code"}, "values": {"formation energy": -1.339}, "vCPU_hours": 4.6, "longest_run": "Our DFT code, r²SCAN+rVV10+SOC single point with density of states (36 atoms, 32 k-points, 256-point k-mesh for the density of states): 11 min on 16 vCPUs (Intel Xeon)", "notes_on_the_results": {"notes": ["Its relaxed structure has space group I4_122."]}}, {"method": "r²SCAN, corrected for spin–orbit coupling", "program": "our DFT code", "structure_from": "r²SCAN", "spin_orbit_shift_from": {"formation energy": "r²SCAN+SOC in our DFT code"}, "values": {"formation energy": -1.324}, "vCPU_hours": 10, "longest_run": "Our DFT code, r²SCAN+SOC single point with density of states (36 atoms, 32 k-points, 256-point k-mesh for the density of states): 30 min on 16 vCPUs (Intel Xeon)"}], "hybrid functionals": [{"method": "B3LYP", "program": "our DFT code", "values": {"formation energy": -1.252}, "volume_above_measured_percent": 2.2, "magnetic_order": "antiferromagnetic, undecided", "vCPU_hours": 59, "longest_run": "Our DFT code, B3LYP relaxation (36 atoms, 16 k-points, spin-polarised, 5 steps): 28 min on 32 vCPUs (AMD EPYC)"}, {"method": "HSE06", "program": "our DFT code", "values": {"formation energy": -1.084}, "volume_above_measured_percent": -0.3, "magnetic_order": "ferrimagnetic, undecided", "vCPU_hours": 113, "longest_run": "Our DFT code, HSE06 single point (36 atoms, 16 k-points, spin-polarised): 61 min on 32 vCPUs (AMD EPYC)"}, {"method": "HSE06+D3", "program": "our DFT code", "values": {"formation energy": -1.054}, "volume_above_measured_percent": -1.7, "magnetic_order": "ferrimagnetic, undecided", "vCPU_hours": 151, "longest_run": "Our DFT code, HSE06+D3 relaxation (36 atoms, 16 k-points, spin-polarised, 6 steps): 55 min on 32 vCPUs (AMD EPYC)", "notes_on_the_results": {"notes": ["Its relaxed structure has space group P4_122."]}}, {"method": "HSEsol", "program": "our DFT code", "values": {"formation energy": -1.134}, "volume_above_measured_percent": -2.1, "magnetic_order": "ferrimagnetic, undecided", "vCPU_hours": 87, "longest_run": "Our DFT code, HSEsol relaxation (36 atoms, 16 k-points, spin-polarised, 8 steps): 42 min on 32 vCPUs (AMD EPYC)", "notes_on_the_results": {"notes": ["Its relaxed structure has space group P4_122."]}}, {"method": "PBE0", "program": "our DFT code", "values": {"formation energy": -1.089}, "volume_above_measured_percent": -0.4, "magnetic_order": "ferrimagnetic, undecided", "vCPU_hours": 84, "longest_run": "Our DFT code, PBE0 single point (36 atoms, 16 k-points, spin-polarised): 34 min on 32 vCPUs (AMD EPYC)"}, {"method": "r²SCAN0", "program": "our DFT code", "values": {"formation energy": -1.184}, "volume_above_measured_percent": -1.5, "magnetic_order": "antiferromagnetic, undecided", "vCPU_hours": 84, "longest_run": "Our DFT code, r²SCAN0 relaxation (36 atoms, 16 k-points, spin-polarised, 6 steps): 27 min on 32 vCPUs (AMD EPYC)"}, {"method": "r²SCANh", "program": "our DFT code", "values": {"formation energy": -1.247}, "volume_above_measured_percent": -0.7, "magnetic_order": "antiferromagnetic, undecided", "vCPU_hours": 37, "longest_run": "Our DFT code, r²SCANh relaxation (36 atoms, 16 k-points, spin-polarised, 6 steps): 14 min on 32 vCPUs (AMD EPYC)"}, {"method": "HSE06, corrected for spin–orbit coupling", "program": "our DFT code", "structure_from": "HSE06", "spin_orbit_shift_from": {"formation energy": "r²SCAN+SOC in our DFT code"}, "values": {"formation energy": -1.094}, "vCPU_hours": 7.3, "longest_run": "Our DFT code, r²SCAN+SOC single point with density of states (36 atoms, 32 k-points, 256-point k-mesh for the density of states): 18 min on 16 vCPUs (AMD EPYC)"}]}, "without_a_value": [{"methods": ["AM05 in VASP"], "why": "It ran, and gave no value of this that we count. Its report says: Elemental O couldn't be calculated in AM05, so there is no formation energy."}, {"methods": ["OFR2 in VASP"], "why": "Our set-up doesn't run it."}], "notes_on_the_results": {"notes_on_several_methods": [{"methods": ["HSE06", "HSEsol", "PBE0", "HSE06, corrected for spin–orbit coupling"], "note": "Its ground state is ferrimagnetic by opposed spins, unequal in size or number, on sites that are all alike in the starting structure."}]}}